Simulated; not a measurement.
{"formula": "Nd4MgIr", "space_group": "F-43m", "property": "Mössbauer parameters", "of": {"nucleus": "193Ir"}, "method": {"name": "r²SCAN", "program": "our DFT code", "known_error": "These runs use's own PAW data, which differ from the ground state's."}, "notes": ["Spin–orbit coupling is left out, which can move the gradients at and beside Ir. In our tests it moved some heavy elements' by next to nothing, and Bi's in Bi₂Se₃ by over half.", "The remaining notes are on the crystal's structure and ground state.", "Nd is calculated as trivalent, with its 4f electrons held in the core, so their moment and levels are left out. Its PAW file is pslibrary's, regenerated with an added f projector that was set by agreement with VASP.", "The ground state's values with spin–orbit coupling are our DFT code's without it, plus the changes that VASP finds in r²SCAN, since our DFT code can't add it with our PAW files that hold 4f electrons in the core."], "structure": {"cell": {"a": 14.161}, "sites": [["Nd", "16e", 0.0958, 0.0958, 0.0958], ["Nd", "24f", 0.3113, 0, 0], ["Nd", "24g", 0.5615, 0.25, 0.25], ["Mg", "16e", 0.3284, 0.3284, 0.3284], ["Ir", "16e", 0.8913, 0.8913, 0.8913]], "relaxed_in": "r²SCAN", "starting_structure": "a calculated one from the Materials Project"}, "values": {"sites": {"Ir": {"isomer_shift_mm_per_s": 2.63, "quadrupole_splitting_mm_per_s": 4.11, "Vzz_1e21_V_per_m2": 26.6, "asymmetry": 0, "Vzz_axis": "along ⟨111⟩"}}}, "ground_state": {"method": "r²SCAN", "program": "our DFT code", "energy_above_hull_meV_per_atom": 0, "magnetic_order_without_4f_moments": "none"}, "notes_on_the_results": {"notes": ["The parameters are for atoms at rest. Velocities are for the γ ray of 73 keV. The splitting has the sign of eQVzz, for the ground level's tabulated quadrupole moment Q of +751 mb (Stone, IAEA, INDC(NDS)-0833, 2021).", "By Löwdin's projections in our DFT code, Ir's d orbitals hold 8.13 electrons, and dxy + dx²−y² − (dxz + dyz)/2 − dz² is −0.01, with z along the axis of Vzz. These counts move charge from anions to cations, so they compare only between sites with like neighbours, and to about 0.03 electron. A positive imbalance makes Vzz more positive, but uneven p orbitals, which aren't counted, often outweigh it.", "The isomer shift is against Ir metal, from the density at the nucleus by a straight line that is fitted to the measured shifts of 7 sites. So few sites make the known error itself unsure, and five of them are complex ions, which we calculated in salts of our own choice. Any hyperfine field from the 4f moments of Nd is left out."]}, "run_times": {"this_property": ["Our DFT code, r²SCAN single point with electric field gradients (24 atoms, 7×7×7 k-mesh): 1.9 min on 4 vCPUs (Intel Xeon).", "Our DFT code, r²SCAN single point with electric field gradients on a coarser k-mesh as a check (24 atoms, 5×5×5 k-mesh): 2.4 min on 4 vCPUs (Intel Xeon).", "Our DFT code, r²SCAN single point (24 atoms, 5×5×5 k-mesh): 68 s on 4 vCPUs (AMD EPYC).", "Together these used 22 vCPU-minutes."]}}